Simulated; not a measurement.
{"formula": "ZrRhPdSn", "space_group": "F-43m", "property": "plasma frequency and Fermi velocity", "method": {"name": "r²SCAN", "program": "The DFT code and BoltzTraP2 26.3.1", "known_error": "In our tests on 28 metals, its plasma frequencies missed the measured ones by 13% in the median and were mostly too high, most of all in the magnets Fe and FeSn, at 1.7 and 2.6 times the measured."}, "notes": ["BoltzTraP2 interpolated the bands from 256 irreducible k-points. The sums over the Fermi surface are at 300 K, without spin–orbit coupling. The plasma frequency is Drude's, unscreened. All electrons are taken to have one mean free path λ, which isn't calculated. Correlations that make electrons heavier are left out."], "structure": {"cell": {"a": 6.541}, "sites": [["Zr", "4a", 0, 0, 0], ["Rh", "4c", 0.25, 0.25, 0.25], ["Pd", "4d", 0.75, 0.75, 0.75], ["Sn", "4b", 0.5, 0.5, 0.5]], "relaxed_in": "r²SCAN", "starting_structure": "a calculated one from the Alexandria database"}, "values": {"plasma_frequency_eV": 3.74, "rms_fermi_velocity_1e5_m_per_s": 3.86, "resistivity_times_mean_free_path_1e-16_ohm_m2": 14.1}, "ground_state": {"method": "r²SCAN", "program": "dft", "energy_above_hull_meV_per_atom": 68, "magnetic_order": "none"}, "notes_on_the_results": {"notes": ["On their own k-mesh, these sums have 0.63 states per eV and atom at the Fermi level."]}, "run_times": {"this_property": ["r²SCAN single point with band energies, 5 runs (4 atoms, 9×9×9 k-mesh): from 7 s (bands at 45 k-points) to 42 s (bands at 320 k-points) on 4 vCPUs, summing to 1.7 min.", "BoltzTraP2, band interpolation and Boltzmann transport, 3 runs (4 atoms, 4 bands): from 6 s (45 irreducible k-points) to 8 s (104 irreducible k-points) on 4 vCPUs (AMD EPYC), summing to 21 s.", "Together these used 8.1 vCPU-minutes."]}}